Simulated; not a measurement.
{"formula": "C7H7IN2O", "space_group": "C2/c", "property": "electric field gradients and quadrupole couplings", "method": {"name": "r²SCAN+rVV10", "program": "dft", "known_error": "In our tests on 74 crystals, 83 quadrupole couplings of various elements lay typically 10% from the measured ones, and within 25% four times in five, though small ones can be far off."}, "notes": ["The gradients are for atoms at rest. Vzz is the tensor's principal value of largest size. A coupling is the size of eQVzz/h, for the isotope's tabulated quadrupole moment Q (Stone, IAEA, INDC(NDS)-0833, 2021). A site's number counts its element's sites in the structure's order.", "Spin–orbit coupling is left out, which can move the gradients at and beside I. In our tests it moved some heavy elements' by next to nothing, and Bi's in Bi₂Se₃ by over half.", "Our tests had no ²H, and no ¹⁴N in a molecule. Where water or a CH₃, NH₃ or NH₄ group turns, a measured coupling is an average, and can be far smaller.", "The remaining notes are on the crystal's structure and ground state.", "In a crystal of molecules, the gap in r²SCAN+rVV10 was typically 35 to 45% narrower than by G₀W₀ in our tests."], "caution": "Some of these results are doubtful; see the notes after them.", "structure": {"cell": {"a": 29.627, "b": 4.092, "c": 12.796, "beta": 89.66}, "sites": [["C", "8f", 0.0587, 0.0769, 0.3771], ["C", "8f", 0.0964, 0.0282, 0.0512], ["C", "8f", 0.0953, 0.0627, 0.9426], ["C", "8f", 0.1312, 0.1648, 0.1086], ["C", "8f", 0.1297, 0.2377, 0.8926], ["C", "8f", 0.1656, 0.33, 0.0568], ["C", "8f", 0.1653, 0.3691, 0.9489], ["H", "8f", 0.0075, 0.3801, 0.8269], ["H", "8f", 0.0208, 0.2742, 0.1746], ["H", "8f", 0.0337, 0.3584, 0.5012], ["H", "8f", 0.0704, 0.102, 0.5941], ["H", "8f", 0.131, 0.1409, 0.1928], ["H", "8f", 0.1283, 0.2715, 0.8087], ["H", "8f", 0.192, 0.5013, 0.9091], ["O", "8f", 0.0539, -0.0025, 0.2841], ["N", "8f", 0.0056, 0.4404, 0.1265], ["N", "8f", 0.0307, 0.2883, 0.4249], ["I", "8f", 0.2185, 0.4755, 0.6459]], "relaxed_in": "r²SCAN+rVV10", "starting_structure": "a measured one from the Crystallography Open Database"}, "values": {"sites": {"C1": {"Vzz_1e21_V_per_m2": 3.34, "asymmetry": 0.45}, "C2": {"Vzz_1e21_V_per_m2": 3.09, "asymmetry": 0.03}, "C3": {"Vzz_1e21_V_per_m2": 2.08, "asymmetry": 0.68}, "C4": {"Vzz_1e21_V_per_m2": 2.72, "asymmetry": 0.2}, "C5": {"Vzz_1e21_V_per_m2": 3.14, "asymmetry": 0.04}, "C6": {"Vzz_1e21_V_per_m2": -3.25, "asymmetry": 0.23}, "C7": {"Vzz_1e21_V_per_m2": 2.72, "asymmetry": 0.21}, "H1": {"Vzz_1e21_V_per_m2": 3.3, "asymmetry": 0.17, "isotope": "2H", "quadrupole_coupling_size_MHz": 0.228, "highest_NQR_line_MHz": 0.18}, "H2": {"Vzz_1e21_V_per_m2": 3.1, "asymmetry": 0.19, "isotope": "2H", "quadrupole_coupling_size_MHz": 0.214, "highest_NQR_line_MHz": 0.171}, "H3": {"Vzz_1e21_V_per_m2": 2.96, "asymmetry": 0.24, "isotope": "2H", "quadrupole_coupling_size_MHz": 0.205, "highest_NQR_line_MHz": 0.166}, "H4": {"Vzz_1e21_V_per_m2": 2.82, "asymmetry": 0.07, "isotope": "2H", "quadrupole_coupling_size_MHz": 0.195, "highest_NQR_line_MHz": 0.15}, "H5": {"Vzz_1e21_V_per_m2": 2.89, "asymmetry": 0.06, "isotope": "2H", "quadrupole_coupling_size_MHz": 0.2, "highest_NQR_line_MHz": 0.153}, "H6": {"Vzz_1e21_V_per_m2": 2.86, "asymmetry": 0.04, "isotope": "2H", "quadrupole_coupling_size_MHz": 0.197, "highest_NQR_line_MHz": 0.15}, "H7": {"Vzz_1e21_V_per_m2": 2.87, "asymmetry": 0.07, "isotope": "2H", "quadrupole_coupling_size_MHz": 0.198, "highest_NQR_line_MHz": 0.152}, "O": {"Vzz_1e21_V_per_m2": -14.3, "asymmetry": 0.41, "isotope": "17O", "quadrupole_coupling_size_MHz": 8.87, "highest_NQR_line_MHz": 2.58}, "N1": {"Vzz_1e21_V_per_m2": -11.3, "asymmetry": 0.84, "isotope": "14N", "quadrupole_coupling_size_MHz": 5.57, "highest_NQR_line_MHz": 5.34}, "N2": {"Vzz_1e21_V_per_m2": -9.31, "asymmetry": 0.78, "isotope": "14N", "quadrupole_coupling_size_MHz": 4.6, "highest_NQR_line_MHz": 4.35}, "I": {"Vzz_1e21_V_per_m2": 106, "asymmetry": 0.05, "Vzz_axis": "towards a neighbouring C", "isotope": "127I", "quadrupole_coupling_size_MHz": 1769, "highest_NQR_line_MHz": 530}}}, "ground_state": {"method": "r²SCAN+rVV10", "program": "dft", "energy_above_hull_meV_per_atom": 297, "magnetic_order": "none"}, "notes_on_the_results": {"notes": ["Among the atoms of I, Vzz lies along 2 different directions.", "By Löwdin's projections, I's p orbital along the axis of Vzz holds 1.11 electrons, and the two across it 1.94 each on average. These counts move charge from anions to cations, so they compare only between sites with like neighbours, and to about 0.03 electron. In our tests such counts followed large changes of a gradient, but not always those of about 10%.", "Where the asymmetry is near 1, Vzz's sign and axis say little.", "The remaining notes are on the crystal's structure and ground state.", "The crystal's relaxation moved far from the starting structure.", "Its volume ends 8% smaller and its cell's b ends 8% shorter than in the measured structure from which it began. The calculation leaves out thermal and zero-point expansion."]}, "run_times": {"this_property": ["r²SCAN+rVV10 single point with electric field gradients (72 atoms, 60 k-points): 37 s on 16 vCPUs (Intel Xeon).", "r²SCAN+rVV10 single point (72 atoms, 60 k-points): 70 s on 16 vCPUs (Intel Xeon).", "Together these used 29 vCPU-minutes."]}}